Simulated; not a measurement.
{"formula": "Sc2Ag", "space_group": "Pnma", "property": "orbital make-up of the electronic states", "method": {"name": "r²SCAN, with Löwdin's projections of the states", "program": "our DFT code", "known_error": "In our tests on 61 crystals, our DFT code and VASP agreed within 0.05 eV on a centre and 1 point on a share nine times in ten, but another choice of orbitals often changes a share by 10 to 60% of itself, and typically moves a centre by 0.1 eV, or by 0.3 for an early metal's d and 0.7 for a metal's p."}, "notes": ["Our DFT code projects the states on free atoms' orbitals, made orthogonal by Löwdin's method, and our own script averages over energy, so counts and shares are approximate.", "A shell's centre is the mean energy of the middle 80% of its filled states, over all its element's atoms, and its marks are the means around their 10% and 90% points. Its count includes its share of the bonds, so a formally empty shell has one too.", "Energies are from the Fermi level, and states are counted down to −12 eV, or −17 for Sc 3d. A shell may have gaps between its marks, so its centre is a mean and needn't be a level. Weight in a distant band can pull a mark far out, and the centre too.", "Densities of states are of both spins, and are converged to about 5%, except beside narrow peaks and in dips. Those at the Fermi level are averaged over about 0.1 eV, so beside a steep edge they take in its tail.", "The rest of the states lies in shells that aren't named, such as most elements' outer s, or in no orbital, as between the atoms. Most metals' empty p shells aren't projected on, so their neighbours' counts and shares take in part of that weight.", "The d shell of Sc is wide enough to take in part of the neighbours' states, so its weight in the filled states and at the Fermi level can be too high."], "values": {"filled_shells": {"Sc 3d": {"electrons_per_atom": 1.9, "centre_eV": -1.14, "lower_mark_eV": -4.3, "upper_mark_eV": -0.2}, "Ag 4d": {"electrons_per_atom": 9.7, "centre_eV": -5.42, "lower_mark_eV": -5.6, "upper_mark_eV": -5.2}}, "states_at_the_fermi_level_per_eV_per_atom": 0.72, "mean_states_per_eV_per_atom_in_ranges_from_the_fermi_level": {"−1.5 to 0 eV": 0.82, "−0.3 to 0 eV": 1.07, "0 to 0.3 eV": 0.79, "0 to 1.5 eV": 1.25}, "shares_at_the_fermi_level_percent": {"Sc 3d": 76, "Ag 4d": 2, "the rest": 21}, "states_at_the_fermi_level_per_eV_per_atom_of_its_element": {"Sc 3d": 0.83, "Ag 4d": 0.047}}, "structure": {"cell": {"a": 6.442, "b": 4.773, "c": 8.472}, "sites": [["Sc", "4c", 0.0188, 0.25, 0.1928], ["Sc", "4c", 0.1574, 0.25, 0.5763], ["Ag", "4c", 0.2348, 0.25, 0.9003]], "relaxed_in": "r²SCAN", "starting_structure": "a calculated one from the Open Quantum Materials Database"}, "ground_state": {"method": "r²SCAN", "program": "our DFT code", "energy_above_hull_meV_per_atom": 0, "magnetic_order": "none"}, "notes_on_the_results": {"notes": ["Within 1.5 eV of the Fermi level the density of states, per eV and atom and averaged over about 0.1 eV, is highest (2.32) at +0.90 eV. Within 1.5 eV of the Fermi level it is lowest (0.33) at the lower end of that range."]}, "run_times": {"this_property": ["Our DFT code, r²SCAN single point with density of states (12 atoms, 240 k-points, 1,120-point k-mesh for the density of states): 46 s on 16 vCPUs (AMD EPYC)."]}}